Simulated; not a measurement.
{"formula": "ZnS", "space_group": "P3m1", "property": "band gap", "method": {"name": "HSE06, without phonons or spin–orbit coupling, but for the values that name the coupling", "program": "dft", "known_error": "In our tests on 150 semiconductors to which it gave 1 to 4 eV, HSE06 missed the measured gap by 0.3 eV on average, and was up to about 1 eV too narrow in ionic ones."}, "values": {"band_gap_eV": 3.39, "gap_type": "direct", "valence_top_at": "Γ", "conduction_bottom_at": "Γ", "least_direct_gap_eV": 3.39, "band_gap_with_spin_orbit_eV": 3.38}, "measured": ["Measured on ZnS (sphalerite, F-43m): band gap 3.8 eV (p-type).", "Measured on ZnS (sphalerite, F-43m): band gap 3.6 eV (at Γ).", "Measured on ZnS (sphalerite, F-43m): band gap 3.7 eV (0 K).", "Measured on ZnS (zinc blende, F-43m): band gap 3.68 eV (direct, bulk)."], "structure": {"cell": {"a": 3.81, "c": 62.287}, "sites": [["Zn", "1a", 0, 0, 0], ["Zn", "1a", 0, 0, 0.1001], ["Zn", "1a", 0, 0, 0.2001], ["Zn", "1a", 0, 0, 0.3002], ["Zn", "1a", 0, 0, 0.45], ["Zn", "1a", 0, 0, 0.5501], ["Zn", "1a", 0, 0, 0.6502], ["Zn", "1a", 0, 0, 0.8], ["Zn", "1b", "1/3", "2/3", 0.05], ["Zn", "1b", "1/3", "2/3", 0.2501], ["Zn", "1b", "1/3", "2/3", 0.4001], ["Zn", "1b", "1/3", "2/3", 0.6001], ["Zn", "1b", "1/3", "2/3", 0.7501], ["Zn", "1b", "1/3", "2/3", 0.9], ["Zn", "1c", "2/3", "1/3", 0.1501], ["Zn", "1c", "2/3", "1/3", 0.3501], ["Zn", "1c", "2/3", "1/3", 0.5001], ["Zn", "1c", "2/3", "1/3", 0.7001], ["Zn", "1c", "2/3", "1/3", 0.85], ["Zn", "1c", "2/3", "1/3", 0.9501], ["S", "1a", 0, 0, 0.0626], ["S", "1a", 0, 0, 0.1627], ["S", "1a", 0, 0, 0.2627], ["S", "1a", 0, 0, 0.4126], ["S", "1a", 0, 0, 0.5126], ["S", "1a", 0, 0, 0.6127], ["S", "1a", 0, 0, 0.7626], ["S", "1a", 0, 0, 0.9625], ["S", "1b", "1/3", "2/3", 0.0125], ["S", "1b", "1/3", "2/3", 0.2126], ["S", "1b", "1/3", "2/3", 0.3626], ["S", "1b", "1/3", "2/3", 0.5626], ["S", "1b", "1/3", "2/3", 0.7126], ["S", "1b", "1/3", "2/3", 0.8625], ["S", "1c", "2/3", "1/3", 0.1126], ["S", "1c", "2/3", "1/3", 0.3127], ["S", "1c", "2/3", "1/3", 0.4625], ["S", "1c", "2/3", "1/3", 0.6626], ["S", "1c", "2/3", "1/3", 0.8125], ["S", "1c", "2/3", "1/3", 0.9126]], "relaxed_in": "r²SCAN", "starting_structure": "a calculated one from the Materials Project"}, "ground_state": {"method": "r²SCAN", "program": "dft", "energy_above_hull_meV_per_atom": 0, "band_gap_eV": 2.72, "magnetic_order": "none"}, "notes_on_the_results": {"notes": ["The gap with spin–orbit coupling is HSE06's, less the 0.01 eV that the coupling takes from the gap in r²SCAN on this structure."]}, "run_times": {"this_property": ["HSE06 single point with band energies (40 atoms, 36 k-points, bands at 1 k-point): 52 s on 32 vCPUs (AMD EPYC).", "r²SCAN+SOC single point with band energies (40 atoms, 36 k-points, with a search for the band edges over many further k-points): 3.6 min on 16 vCPUs (AMD EPYC).", "Together these used 85 vCPU-minutes.", "Of these, the runs added for a study of the band edges with spin–orbit coupling (methods run: r²SCAN+SOC) used 57 vCPU-minutes.", "A calculation may also rest on runs that weren't added for it."]}}